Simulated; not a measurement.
{"property": "adsorption energy", "adsorbate": "pyridine", "adsorbate_name": "pyridine", "adsorbate_formula": "C5H5N", "surface": "bare θ-TaN(0001), ending in Ta", "series": ["Adsorption of aromatic rings on bare θ-TaN(0001), ending in Ta, changing the ring", "Adsorption of pyridine on the bare close-packed faces of TiN, TaN and WC, changing the compound"], "definition": "The energy of the slab with one adsorbate, less those of the relaxed clean slab and the free adsorbate, so that a negative one means binding. It has no zero-point, thermal or spin–orbit term.", "method": "Plane-wave PAW DFT, with a dipole correction and Gaussian smearing of 0.2 eV, extrapolated to none. r²SCAN+rVV10 relaxed the slabs at a cutoff of 570 eV with a shifted 2×2 mesh, and their energies are single points with a shifted 3×3 mesh. rev-vdW-DF2 and vdW-DF2 each relaxed the lowest structure and its references again, with no search of its own (so a looser form may be lower in it) and with the slab scaled to its own lattice, at 510 eV (570 for vdW-DF2). The free adsorbate is in a box, at Γ with 0.01 eV of smearing, relaxed from a conformer that the learned potential OrbMol chose. The DFT code's cutoffs are the middle of a smooth edge, and its single points have its search for lower electronic states. The slab's runs have no spin.", "slab": "The slab was cut from the bulk crystal, with 7 atomic layers, and Ta outermost on both sides. The lowest 3 are held at the bulk's places. Its cell has 48 Ta and 36 N, and one adsorbate on one side, which is 1.12 per nm².", "search": "The learned potential PET-MAD with D3 and another learned potential proposed poses from 240 starts and 64 further moves. DFT took a few steps in 8 trials, and went on to relax 1. The search was for the whole molecule, and didn't look for its reactions, whose products may lie much lower. Starts were put in contact, so a barrier may lie between the gas and a structure here.", "known_errors": "Against 5 measured energies of small molecules on RuO₂, IrO₂ and TiN, r²SCAN+rVV10 failed our check. It missed them by 0.47 eV on average (41% of their mean), mostly binding too strongly. The other methods' errors in the energies were 31% in rev-vdW-DF2, 17% in vdW-DF2 and 36% in RPBE. Against the RPA on its own structures, on Cu, Ru, Mo and TiN, r²SCAN+rVV10 bound molecules more strongly by 0.42 eV on average (44%, in 38 cases), and atoms and radicals by 0.45 eV (12%, in 17). rev-vdW-DF2 did so by 21% and 13%. In 70 random cases, two searches that were at least as thorough as this one differed by over 0.05 eV in five (by up to 1.2 eV, or about 50%), and in a sixth only one of them found a minimum with the molecule whole. So a lower structure is missed in a few per cent or more. In 25 cases, 1.3 to 2 times the area moved the energy by 0.02 eV on average (1%), and 0.19 at most. On ten metallic faces two more held layers moved CO's and O's energies by 0.06 eV on average (2%), and by 0.13 at most.", "notes": ["θ-TaN has the structure of WC, and isn't the usual hexagonal phase, ε. Barrier films are mostly cubic or amorphous.", "The energies here count from a higher, metastable form."], "adsorption_energy_eV": {"r²SCAN+rVV10": -4.65, "rev-vdW-DF2": -3.89, "vdW-DF2": -1.29}, "agreement": "The 3 functionals agree on the sign. They span 3.36 eV, or 72% of r²SCAN+rVV10's value.", "log10_of_the_desorption_rate_per_s": {"about": "Only an estimate, which takes the binding energy for the barrier. Its prefactor of 1e16 per second is assumed, and could be off by two or three powers of ten. Each 0.1 eV of error in the energy is about another, and r²SCAN+rVV10 mostly binds too strongly, so the true rate is probably higher, and may lie outside the range. A reaction may come first.", "150 °C": {"r²SCAN+rVV10": -39, "range_over_the_functionals": [-39, 1]}, "300 °C": {"r²SCAN+rVV10": -25, "range_over_the_functionals": [-25, 5]}}, "in_r²SCAN+rVV10": {"geometry": {"about": "A bond here is a distance within 0.4 Å of the sum of two covalent radii, or 0.3 Å with H.", "binding": "Its N is bonded to 3 Ta of the surface; 3 of its C are each bonded to 3 Ta of the surface; 2 of its C are each bonded to 2 Ta of the surface.", "bonds_to_the_surface": {"adsorbate N (which had bonds to 2 C) to surface Ta (which had 3 N among its neighbours)": {"ang": [2.12, 2.26, 2.26], "bond_index_ICOBI": [0.48, 0.34, 0.34]}, "adsorbate C (which had bonds to 2 C and 1 H) to surface Ta (which had 3 N among its neighbours)": {"ang": [2.37, 2.37, 2.42, 2.42, 2.43, 2.5, 2.5, 2.52, 2.52], "bond_index_ICOBI": [0.22, 0.22, 0.33, 0.33, 0.15, 0.28, 0.28, 0.29, 0.29]}, "adsorbate C (which had bonds to 1 C, 1 H and 1 N) to surface Ta (which had 3 N among its neighbours)": {"ang": [2.42, 2.42, 2.52, 2.52], "bond_index_ICOBI": [0.35, 0.35, 0.3, 0.3]}}, "height_of_its_lowest_N_over_the_outermost_Ta_ang": 1.37, "its_most_changed_bonds_free_and_adsorbed_ang": {"C–C": [[1.389, 1.547], [1.388, 1.545], [1.388, 1.545], [1.389, 1.546]], "C–N": [[1.334, 1.487], [1.334, 1.487]]}, "largest_move_in_the_slab_but_for_H_ang": {"Ta": 0.16}, "shortest_distance_to_its_periodic_images_ang": 5.8}, "parts_of_the_energy_eV": {"straining_the_slab": 0.41, "straining_the_adsorbate": 7.92, "between_its_periodic_images_without_the_slab": 0.02, "joining_the_two_in_those_shapes": -13.0}, "rVV10's_term_within_the_whole_eV": -0.75, "bader_charges_e": {"net_on_the_adsorbate's_atoms": -2.79, "at_its_closest_bonds_before_and_after": {"adsorbate N (which had bonds to 2 C)": [-1.24, -1.32], "adsorbate C (which had bonds to 1 C, 1 H and 1 N)": [0.58, -0.1], "adsorbate C (which had bonds to 2 C and 1 H)": [-0.02, -0.58], "surface Ta (which had 3 N among its neighbours)": [0.79, 1.69]}}, "dipole_of_the_free_adsorbate_debye": 2.27, "work_function_clean_and_covered_eV": [5.23, 3.71], "d_band_centre_of_the_clean_site_from_the_fermi_level_eV": {"Ta": 1.42}, "structure": {"about": "In Å, from the slab's nearest atom, with z along the outward normal.", "cell_ang": [[10.15, 0.0, 0.0], [-5.075, 8.79, 0.0], [0.0, 0.0, 30.0]], "adsorbate": ["C -0.71 1.24 1.96", "C 0.83 1.21 1.86", "C 1.59 -0.13 1.95", "N 0.73 -1.27 1.52", "C -0.68 -1.44 1.95", "C -1.46 -0.11 1.86", "H -1.05 1.82 2.81", "H 1.26 1.93 2.56", "H 2.07 -0.29 2.92", "H -0.78 -1.93 2.93", "H -2.30 -0.13 2.56"], "nearest_atoms_of_the_slab": ["Ta 0.00 0.00 0.00", "Ta 2.55 -1.49 0.20", "Ta 0.01 -2.95 0.20", "Ta 2.57 1.38 0.20", "Ta -2.48 -1.54 0.20", "Ta 0.01 2.87 0.19", "Ta -2.49 1.43 0.19", "N 0.87 -1.50 -1.32", "N 0.88 1.42 -1.33", "N -1.67 -0.05 -1.33", "Ta 2.54 4.29 0.14", "Ta -4.99 -0.05 0.14", "N 3.43 -0.06 -1.29", "N -1.67 -3.00 -1.29", "N -1.68 2.91 -1.29", "Ta 2.54 -4.40 0.13"]}}, "as_the_other_functionals_relaxed_it": {"rev-vdW-DF2": {"lattice_longer_by_percent": 0.3, "bond_from_its_N_to_Ta_ang": 2.12}, "vdW-DF2": {"lattice_longer_by_percent": 2.7, "binding": "Its N is bonded to 3 Ta of the surface; 1 of its C is bonded to 1 Ta of the surface; 4 of its C are each bonded to 2 Ta of the surface.", "bond_from_its_N_to_Ta_ang": 2.2}}, "orbital_levels_from_the_vacuum_eV": {"about": "An empty level within 1.2 eV of the vacuum is left out.", "r²SCAN+rVV10": {"free_adsorbate": {"highest_filled": -6.22, "lowest_empty": -1.66}}}, "runs_below": "They are those on the slab with its adsorbate, and any that ran out of memory. The references' had like inputs, and are left out with their warnings. The first steps were stopped after six on purpose, which the DFT code can call a failure.", "run_times": ["relaxations with a learned potential, and not DFT (95 atoms): 18 s on one shared H100.", "search for poses with the learned potential PET-MAD-S 1.6.0 and D3 (95 atoms): 1,076 s on 16 vCPUs (AMD EPYC).", "r²SCAN+rVV10 first steps from several poses in the DFT code, 2 runs (95 atoms): 1,306 to 1,325 s each on 8 vCPUs (AMD EPYC).", "run in the DFT code that needed more memory, 2 runs: 762 to 952 s each on 8 vCPUs (AMD EPYC).", "r²SCAN+rVV10 single point (95 atoms): 563 s on 16 vCPUs (AMD EPYC).", "rev-vdW-DF2 relaxation (95 atoms): 268 s on 8 vCPUs (AMD EPYC).", "rev-vdW-DF2 single point (95 atoms): 197 s on 8 vCPUs (AMD EPYC).", "vdW-DF2 relaxation (95 atoms): 476 s on 8 vCPUs (AMD EPYC).", "vdW-DF2 single point (95 atoms): 217 s on 8 vCPUs (AMD EPYC)."]}